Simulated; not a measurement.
{"fragment": "dmap", "formula": "C5H12NO", "covered_by": "O*, 12 in the cell, or 10.4 a nm²", "abbreviations": {"dmap": "1-dimethylamino-2-propoxide, C5H12NO"}, "face": "NiSi(111)", "about": "Part of a network of reactions for the thermal atomic layer deposition of NiSi on itself. The slab was cut from the crystal at rev-vdW-DF2's lattice (a = 5.156, b = 3.364, c = 5.600 Å), and is 8.2 Å thick, with its lowest 57% of atoms held and Ni and Si outermost. In rev-vdW-DF2 it had the lowest surface energy, by only 1 to 3%, of 39 endings of 9 low-index faces that aren't polar, each in its smallest cell, at chemical potentials midway between those of the film's equilibria with its two neighbouring solids. In rev-vdW-DF2's tests of this slab with Cl, CO and an adatom, a finer k-mesh than the energies' moved an energy of adsorption by up to 0.01 eV (0.8%), a wider cell (where the site was the same) by 0.009 eV (0.7%), and more held layers by 0.03 eV (2.3%), where the percentages are of those energies' mean size.", "method": "Plane-wave PAW DFT in our DFT code. rev-vdW-DF2 made the structures and vibrations, from starts that learned potentials proposed, and r²SCAN+rVV10, optB88-vdW and RPBE are single points on those structures. optB88-vdW is close kin to rev-vdW-DF2, so their agreement shows little. RPBE has no dispersion, so it binds large fragments too weakly, to the slab and to each other. A star marks what is adsorbed. Energies are electronic, with no zero-point energy unless they say so. PET-MAD ran with D3 dispersion. The slab is Ni42Si48, with its lowest 51 atoms held, in a cell of 1.16 nm² by 27.5 Å, with a dipole correction. Its k-mesh is 2×2 shifted for structures and 3×3 shifted for energies, which are extrapolated from a Gaussian smearing of 0.2 eV. Each energy had a search for lower electronic states. rev-vdW-DF2's also tested for a magnet, and the other methods have spin only where it found one. In a bond or a structure the slab's atoms are marked (s) and the layer's (l), and z is from the slab's highest atom under the layer alone. Atoms count as bonded within 1.22 times the sum of their covalent radii plus 0.1 Å, and hollows of different stacking aren't told apart. Wavenumbers are with the slab held still, so by the reduced mass the stretch of a bond to one of its atoms is too low, by up to about half where that atom is much the lighter. The layer is held still too, so the stretch of a heavy atom's bond to one of its light atoms can be several times too low. The layer's copies are spectators, and whatever the equation names is added to them. Every structure has that same count, which stay whole on the slab but are arranged anew, and its energy is taken against the layer alone, as its own search arranged it, which needn't be the lowest way. What is added can squeeze the spectators into the rest of a small cell, which can cost more than on a wide face at this coverage. Only a metal atom that is added, bare or in a complex, may bond to spectators, and not if one of its ligands is their like. Any other bond to one counts as another species, and so as another step. Whether such a layer would form, or last at a process's temperature, isn't tested here.", "the_layer_alone_in_rev-vdW-DF2": {"copies_by_their_bonds": {"O to 2 Si": 9, "O to 2 Ni and 1 Si": 1, "O to 1 Ni and 2 Si": 1, "O to 1 Ni and 1 Si": 1}, "it_rebuilds_the_face": "It moves atoms of the slab by up to about 1.8 Å."}, "known_errors": ["Against 9 binding energies of H, O and small molecules on Ru, Rh and Ir, derived from measurements, the mean absolute error was 0.33 eV (29% of the mean size) in rev-vdW-DF2, 0.49 (43%) in r²SCAN+rVV10, 0.33 (29%) in optB88-vdW and 0.29 (25%) in RPBE. In rev-vdW-DF2, all of them were too strong. RPBE's error is mostly that of NH₃ and two alkanes, which it binds too weakly or not at all. In rev-vdW-DF2, 7 differences between them of over 0.2 eV (0.61 on average) were 25% off, and 100% had the right sign. So rev-vdW-DF2 missed our pass mark (0.2 eV and 25%, with differences under 50% off and 85% right in sign). Trends between faces are barely tested. No measured case had a halogen, a precursor or a large ligand, or was on Mo or a compound.", "That check is of clean faces. Among spectators only two values were checked, water's binding among O on Ru and CO's barrier to burning among O on Rh (with 0.44 of a layer, against the measured 0.5), and the mean absolute error was 0.18 eV (20% of the mean size) in rev-vdW-DF2, 0.33 (37%) in r²SCAN+rVV10, 0.18 (21%) in optB88-vdW and 0.27 (30%) in RPBE. These are too few for a pass.", "A lower arrangement may exist. A fragment that is no step's reactant has seldom had such a start.", "Of 161 random states and tops on covered faces, a search twice as long from another seed found one lower by over 0.1 eV for 29 (18%), by 1.12 eV at most, and only a higher one for 25. It found one for 1 of the 2 that had none.", "In 14 random cases with no spin in the narrower cells, VASP's r²SCAN+rVV10 gave the saddles' heights over their two ends within 0.008 eV of this program's on average (1.0% of their mean size), and 0.04 eV at worst."], "search": "The learned potential PET-MAD relaxed 62 starts, and then 32 changes to the lowest. Some were set aside, as one of the slab's atoms left its site (7 starts); it broke up (5 starts). Another learned potential relaxed the lowest again. DFT relaxed 4 of the proposed structures. The given state is from one that was taken from the path of a step.", "reaction": "5 CH4(g) + H2O(g) + NH3(g) → dmap* + 6.5 H2(g)", "its_energy_eV": {"covered": {"rev-vdW-DF2": 1.87, "r²SCAN+rVV10": 2.09, "optB88-vdW": 1.59, "RPBE": 4.96, "range": "3.37 eV, 128% of their mean size (0.50 eV without RPBE)", "signs": "agree"}, "clean": {"rev-vdW-DF2": 2.39, "r²SCAN+rVV10": 2.7, "optB88-vdW": 2.22, "RPBE": 4.93}}, "rise_from_the_clean_face_eV": {"rev-vdW-DF2": -0.53, "r²SCAN+rVV10": -0.62, "optB88-vdW": -0.62, "RPBE": 0.03, "range": "0.65 eV, 144% of their mean size (0.09 eV without RPBE)", "signs": "too near zero to tell"}, "in_rev-vdW-DF2": {"bonded": "O to 1 Si; N to 1 Si", "bonded_on_the_clean_face": "O to 1 Si; N to 1 Si", "bonds_to_the_slab_Å": {"O7–Si(s)": [1.64], "N11–Si(s)": [2.09]}, "own_bonds_Å": {"C1–C5": 1.52, "C5–O7": 1.42, "C5–C8": 1.53, "C8–N11": 1.51, "N11–C12": 1.5, "N11–C16": 1.49}, "bader_charge_e": -0.67, "bader_charges_e": {"C1": 0.03, "C5": 0.52, "O7": -1.34, "C8": 0.26, "N11": -1.11, "C12": 0.27, "C16": 0.26}, "work_function_eV": {"the_layer_alone": 5.84, "with_it": 4.71}, "to_the_nearest_spectators_Å": ["H6–O(l) 2.17", "H18–O(l) 2.21", "H6–O(l) 2.28"], "structure_Å": "C1 0.00 0.00 2.65; H2 -0.97 -0.38 2.31; H3 0.21 -0.41 3.65; H4 -0.08 1.09 2.72; C5 1.08 -0.44 1.67; H6 0.88 -0.03 0.68; O7 1.04 -1.87 1.63; C8 2.51 -0.05 2.06; H9 2.64 -0.01 3.15; H10 3.20 -0.82 1.67; N11 2.99 1.27 1.50; C12 4.43 1.40 1.92; H13 4.83 2.35 1.54; H14 5.02 0.56 1.53; H15 4.47 1.39 3.02; C16 2.25 2.41 2.11; H17 2.69 3.36 1.78; H18 1.20 2.39 1.82; H19 2.33 2.34 3.21; Si(s) 0.92 -3.02 0.47; Si(s) 2.91 1.33 -0.58; O(l) -0.17 1.62 -0.24; O(l) -0.16 3.86 0.88; O(l) -1.05 -0.80 -0.26"}, "doubts": ["Some of these results are doubtful; see the notes after them."], "notes_on_the_results": {"doubts": ["dmap*, with the layer, moves an atom of the slab by about 2.2 Å, so it doesn't simply lie on the face as that was cut."]}, "run_times": ["a search for a fragment's layers with the learned potential PET-MAD (111 atoms): 2,216 s on 16 vCPUs (AMD EPYC).", "anneals by molecular dynamics, and relaxations with a learned potential, and not DFT (102 atoms): 138 s on one shared H100.", "relaxations with a learned potential, and not DFT, 2 runs (102 to 121 atoms): 2 to 3 s each on one shared H100.", "rev-vdW-DF2 relaxation of a slab in our DFT code, 9 runs (102 to 121 atoms): 37 to 230 s each on 16 vCPUs (AMD EPYC, Intel Xeon).", "rev-vdW-DF2 single point on a slab in our DFT code, with a search for lower electronic states, 6 runs (102 to 121 atoms): 35 to 454 s each on 16 vCPUs (AMD EPYC, Intel Xeon).", "a search for a fragment's poses with the learned potential PET-MAD (109 atoms): 929 s on 16 vCPUs (AMD EPYC).", "a search for a fragment's poses among spectators with the learned potential PET-MAD (121 atoms): 791 s on 16 vCPUs (AMD EPYC).", "r²SCAN+rVV10 single point on a slab in our DFT code, with a search for lower electronic states, 3 runs (102 to 121 atoms): 157 to 288 s each on 16 vCPUs (AMD EPYC).", "optB88-vdW single point on a slab in our DFT code, with a search for lower electronic states, 3 runs (102 to 121 atoms): 58 to 75 s each on 16 vCPUs (AMD EPYC).", "RPBE single point on a slab in our DFT code, with a search for lower electronic states, 3 runs (102 to 121 atoms): 51 to 95 s each on 16 vCPUs (AMD EPYC, Intel Xeon).", "rev-vdW-DF2 force constants of an adsorbate by finite differences in our DFT code, 4 runs (121 atoms): 505 to 1,850 s each on 16 vCPUs (AMD EPYC, Intel Xeon)."]}